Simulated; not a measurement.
{"formula": "Li4FeSbO6", "space_group": "C2", "property": "Mössbauer parameters", "of": {"nucleus": "121Sb"}, "method": {"name": "r²SCAN", "program": "dft", "known_error": "In our tests its isomer shifts missed 16 measured ones by 0.5 mm/s on average, and its quadrupole couplings missed 83 measured ones of various elements, three of them Sb's, by 10% in the median."}, "notes": ["The parameters are for atoms at rest. Velocities are for the γ ray of 37.13 keV. They are calculated without the U, on the structure and in the magnetic order that r²SCAN+U gave. The coupling is eQVzz, for the ground level's tabulated quadrupole moment Q of −543 mb (Stone, IAEA, INDC(NDS)-0833, 2021).", "The hyperfine field rests on the calculated magnetic order, leaves out its orbital and dipolar parts, and isn't given as a value. At Sb in Pd₂MnSb it was 15% too large (Phys. Rev. C 13, OSTI 7362589).", "The isomer shift is against InSb, from the density at the nucleus by a straight line that is fitted to the measured shifts of 16 sites. In our tests that line put InSb itself at +0.47 mm/s, and not at zero. How well it ranks similar crystals hasn't been tested.", "Spin–orbit coupling is left out, which can move the gradients at and beside Sb. In our tests it moved some heavy elements' by next to nothing, and Bi's in Bi₂Se₃ by over half.", "The gradients are those of the magnetic state, whose order, uneven filling of the orbitals or slight distortion can give a site a gradient or an asymmetry that the structure's symmetry forbids.", "The remaining notes are on the crystal's structure and ground state.", "In our tests on oxides, the gap in r²SCAN with a U missed measured ones by 0.5 eV on average, and was about as often too wide as too narrow.", "r²SCAN+U can choose the wrong magnetic order, or give one to a crystal that really has none."], "values": {"sites": {"Sb": {"isomer_shift_mm_per_s": 7.93, "quadrupole_coupling_mm_per_s": 0.71, "Vzz_1e21_V_per_m2": -1.62, "asymmetry": 0.65, "Vzz_axis": "at 18° to its shortest bond (to O)", "contact_hyperfine_field_T": null}}}, "structure": {"cell": {"a": 5.173, "b": 8.922, "c": 5.151, "beta": 109.9}, "sites": [["Li", "2a", 0, 0, 0], ["Li", "2a", 0, 0.3187, 0], ["Li", "2a", 0, 0.6673, 0], ["Li", "2b", 0, 0.1607, 0.5], ["Fe", "2b", 0, 0.829, 0.5], ["Sb", "2b", 0, 0.4942, 0.5], ["O", "4c", 0.2242, 0.6578, 0.7348], ["O", "4c", 0.2407, 0.4865, 0.2714], ["O", "4c", 0.2503, 0.8392, 0.2677]], "relaxed_in": "r²SCAN+U (U = 2.5 eV on Fe)", "starting_structure": "a calculated one from the Open Quantum Materials Database"}, "ground_state": {"method": "r²SCAN+U", "program": "dft", "energy_above_hull_meV_per_atom": 0, "magnetic_order": "antiferromagnetic"}, "notes_on_the_results": {"notes": ["At Sb the calculation gives a contact hyperfine field of size 1.6 T.", "By Löwdin's projections, Sb's valence shell holds 0.99 s and 1.87 p electrons, of which the p orbital along the axis of Vzz holds 0.63 electrons, and the two across it 0.62 each on average. These counts move charge from anions to cations, so they compare only between sites with like neighbours, and to about 0.03 electron. In our tests an imbalance of under 0.2 electron followed the gradient poorly. In a few test crystals an s electron was worth about −19 mm/s of shift, and a p electron +1."]}, "run_times": {"this_property": ["r²SCAN single point, 2 runs (24 atoms, spin-polarised): 7 s (48 k-points) and 30 s (196 k-points) on 16 vCPUs.", "r²SCAN single point with electric field gradients (24 atoms, 196 k-points, spin-polarised): 52 s on 16 vCPUs (Intel Xeon).", "r²SCAN single point (24 atoms, 196 k-points, spin-polarised): 65 s on 16 vCPUs (Intel Xeon).", "Together these used 41 vCPU-minutes."]}}